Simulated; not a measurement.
{"formula": "Tl2ReBr2F4", "space_group": "C2/m", "property": "effective masses", "method": {"name": "r²SCAN+rVV10 without spin–orbit coupling or phonons, as the bare bands' conductivity masses, averaged over each edge's carriers at 300 K", "program": "The DFT code and BoltzTraP2 26.3.1"}, "notes": ["The layers lie in the bc plane.", "A carrier's mass is the harmonic mean over directions.", "The distance to the next band is the least at one k-point, among the states within 0.1 eV of the edge.", "Spin–orbit coupling on its heavy atoms can change the masses markedly.", "The moments are held in their order, which a real crystal may have lost at 300 K. Another order, even of nearly the same energy, can halve or double a heavy mass.", "Values are capped at 50 mₑ. A heavier mass is only rough, and the interpolation's noise can make it far too light.", "The remaining notes are on the crystal's structure and ground state.", "Without a U, the gap in r²SCAN+rVV10 of a compound with moments on an open d shell can be several times too narrow.", "With spin–orbit coupling a gap in r²SCAN+rVV10 is usually too narrow, so it needn't be nearer the real one than the gap without.", "The magnetic orders were compared without spin–orbit coupling, which is strong on Re, and can change which is lowest.", "r²SCAN+rVV10 can choose the wrong magnetic order, or give one to a crystal that really has none."], "caution": "Some of these results are doubtful; see the notes after them.", "structure": {"cell": {"a": 11.918, "b": 6.397, "c": 4.992, "beta": 92.5}, "sites": [["Tl", "4i", 0.3736, 0, 0.298], ["Re", "2a", 0, 0, 0], ["Br", "4i", 0.1871, 0, 0.7838], ["F", "8j", 0.0558, 0.2289, 0.2307]], "relaxed_in": "r²SCAN+rVV10", "starting_structure": "a calculated one from the Alexandria database"}, "values": {"electron_mass_mₑ": 7.3, "electron_masses_by_direction_mₑ": {"at 11° from a": 4.0, "at 11° from the normal to the ab plane": 11, "along b": 14}, "electron_mass_within_layers_mₑ": 12, "electron_density_of_states_mass_mₑ": 6.8, "effective_density_of_conduction_states_at_300_K_per_cm3": 4.5e+20, "distance_to_the_next_conduction_band_of_its_spin_eV": 0.0, "hole_mass_mₑ": 33, "hole_masses_by_direction_mₑ": {"along b": 12, "at 11° from [101]": "over 50", "at 32° from c": "over 50"}, "hole_mass_within_layers_mₑ": 23, "hole_density_of_states_mass_mₑ": 20, "effective_density_of_valence_states_at_300_K_per_cm3": 2.3e+21, "distance_to_the_next_valence_band_of_its_spin_eV": 0.23}, "ground_state": {"method": "r²SCAN+rVV10", "program": "dft", "energy_above_hull_meV_per_atom": 41, "magnetic_order": "antiferromagnetic"}, "notes_on_the_results": {"notes": ["Holes: 11.8 mₑ along b, 230 at 11° from [101] and 450 at 32° from c, with a harmonic mean of 32.8. Within the layers the mass runs from 11.8 mₑ along b to 360 along c, with a harmonic mean of 22.8, or 19.0 with the heavier counted as 50. Their density-of-states mass, with all bands and valleys, is 20.3 mₑ. At the edge's own wavevector, the next band of its spin lies 0.23 eV lower. Among the states within 0.1 eV of the edge, that vertical distance is no smaller.", "The gap of these bands, 1.89 eV, is well under HSE06's, 3.15, so their edges may be other states than the real ones, or have other shapes.", "The magnetic cell is twice as large as the crystal's primitive cell. That folds the bands, so the next band can be the same one, brought from another wavevector."], "on_the_method": {"known_error": "We have no test on magnets or on bands as narrow as its electrons' and holes', whose masses depend strongly on the functional, and whose real carriers often hop as small polarons."}}, "run_times": {"this_property": ["r²SCAN+rVV10 single point with band energies, 6 runs (18 atoms, 128 k-points, spin-polarised): from 18 s (bands at 1 k-point) to 92 s (bands at 320 k-points) on 16 vCPUs (Intel Xeon), summing to 5.5 min.", "BoltzTraP2, band interpolation and Boltzmann transport (18 atoms, 12 bands, 329 irreducible k-points): 13 s on 4 vCPUs (AMD EPYC).", "Together these used 89 vCPU-minutes."]}}